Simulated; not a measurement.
{"formula": "Mg3ZnO4", "space_group": "Cm", "property": "barrier to an ion's migration", "of": {"ion": "Mg", "charge": 2, "mechanism": "interstitial", "path": "the easiest"}, "method": {"name": "HSE06 in a supercell, on paths from nudged elastic bands in the learned potential PET-MAD", "program": "The DFT code, with UPET 0.3.1 and ASE 3.30 for the paths", "known_error": "In our tests on 21 barriers of charged defects in insulators, nearly all of them vacancies, HSE06 missed the measured one by 0.16 eV on average and was too low in 17, where r²SCAN missed by 0.13 eV."}, "notes": ["The barrier is the least energy, above the lowest form of one isolated interstitial, at which the hops that were found join into an endless path. The energy to make the interstitial, its binding to other defects, and zero-point motion are left out.", "The supercell has 64 atoms and repeats every 8.7 Å, with the crystal's lattice held. The interstitial is made by adding Mg²⁺, against a uniform background charge, so no polaron goes with it. The lattice is r²SCAN's, and HSE06's own could give another barrier. The potential has no notion of charge, so its own energies may be those of another charge.", "The potential's own values and the hops' lengths come from structures that the learned potential PET-MAD relaxed and DFT didn't. The potential was trained on r²SCAN, and has no notion of charge.", "HSE06 samples the supercell's whole zone with one special k-point.", "Within one search, any second potential only recalculates the energies, with no atom moved, and its figures aren't given here.", "Fixed settings of the search for hops, unless a run says otherwise: BFGS relaxes the defect's forms to 0.015 eV/Å or for 150 steps, whichever comes first. A band starts with 5 to 9 images between its ends, and has springs of 1 eV/Å² and the improved tangent. FIRE moves it to 0.3 eV/Å or for 25 steps, and then, with its top image climbing and looser limits for the others, to 0.04 eV/Å or for 80 steps. A band that passes a resting place is split there. A top image that hasn't settled is then moved on its own, by BFGS. A hop is given up if its ends relax to other places, if over 0.12 eV/Å is left on its top image, or if an atom jumps over 2.2 Å between images. In a larger cell BFGS relaxes each form and saddle to 0.01 eV/Å or for 110 steps, with a saddle kept from moving along its band. Any band still running 120 minutes into the search is stopped, and so is any relaxation at 180 minutes.", "Fixed settings of DFT's correction of a hop: it takes up to 10 quasi-Newton steps, which start from the potential's force constants and move no atom over 0.2 Å. They end once the next is predicted to change the energy by under 0.02 eV, or 0.06 after the last that is allowed, and that change is added. A saddle whose first forces reach 0.15 eV/Å (rms) is also tested by a step off it, if any step is left. HSE06 takes its own such steps after the semilocal functional's, from that one's geometry and force constants wherever it has settled the cell.", "The remaining notes are on the crystal's structure and ground state.", "The gap in r²SCAN is typically 20 to 30% too narrow, by our tests."], "caution": "Some of these results are doubtful; see the notes after them.", "structure": {"cell": {"a": 11.656, "b": 3.274, "c": 5.655, "beta": 119}, "sites": [["Mg", "2a", 0, 0, 0], ["Mg", "2a", 0.2488, 0, 0.915], ["Mg", "2a", 0.498, 0, 0.5028], ["Zn", "2a", 0.7461, 0, 0.4172], ["O", "2a", 0.0554, 0, 0.723], ["O", "2a", 0.3032, 0, 0.3046], ["O", "2a", 0.5503, 0, 0.2197], ["O", "2a", 0.8053, 0, 0.8086]], "relaxed_in": "r²SCAN", "starting_structure": "an ordered model of a disordered alloy, made by putting other elements into a structure from the Materials Project or the Crystallography Open Database and relaxing it with the learned potential PET-OMat"}, "values": {"barrier_eV": 0.73, "path_crosses_the_crystal": "along b", "hops_calculated_in_DFT": [{"between": "form A and form C", "atoms_move_by_Å": [2.08, 2.08], "saddle_above_the_lowest_form_eV": 0.73}, {"between": "form B and form D", "atoms_move_by_Å": [2.07, 2.03], "saddle_above_the_lowest_form_eV": 0.91}, {"between": "form B and form B", "length_Å": 3.27, "direction": "along b", "saddle_above_the_lowest_form_eV": 1.25}, {"between": "form B and form C", "length_Å": 4.02, "saddle_above_the_lowest_form_eV": 1.31}], "energy_above_the_lowest_form_eV": {"form A": 0.0, "form B": 0.09, "form C": 0.21, "form D": 0.26}, "neighbours_of_the_ion_that_moves_farthest": {"at_the_limiting_saddle": "3 O at 1.87 to 2.00 Å and 2 Zn at 2.62 to 2.70 Å", "nearest_other_atom_there": "Mg at 2.60 Å", "nearest_O_there_had_they_not_moved": "1.67 to 2.06 Å"}, "by_the_learned_potential_alone": {"barrier_without_size_correction_eV": null, "energies_along_the_limiting_hop_without_size_correction_eV": [0.0, 0.46, 0.62, 0.64, 0.76, 0.58, 0.31], "limiting_hop_bows_by_Å": 0.2}}, "ground_state": {"method": "r²SCAN", "program": "dft", "energy_above_hull_meV_per_atom": 82, "magnetic_order": "none"}, "notes_on_the_results": {"notes": ["As the potential relaxes it in this supercell, without DFT, the interstitial can rest in several forms. Form A is at (0.67, 0.50, 0.50), with 6 O at 2.05 to 2.19 Å and 2 Zn at 2.41 Å. Form B, which is 0.22 eV higher, is at (0.41, 0.00, 0.74), with 6 O at 1.98 to 2.29 Å and 2 Zn at 2.65 Å. Form C, which is 0.31 eV higher, is at (0.67, 0.00, 0.01), with 6 O at 2.04 to 2.21 Å and 1 Zn at 2.40 Å. Form D, which is 0.42 eV higher, is at (0.91, 0.00, 0.25), with 6 O at 2.01 to 2.20 Å and 1 Zn at 2.68 Å.", "The barrier isn't corrected for the strain between the defect and its periodic copies, which is often worth 0.1 eV. The potential's correction, from a cell of 320 atoms (16.6 Å), wasn't applied, since its energies, on structures that it relaxed and DFT didn't, shift there against each other by up to 0.82 eV, which is more than strain would explain, so the cell's size may matter more than usual. By a sum over point charges, the charge's interaction with its copies makes the barrier too high by about 0.6 eV divided by the static permittivity, which wasn't calculated.", "For comparison, r²SCAN by the DFT code puts the limiting saddle 0.74 eV above the same form of the interstitial, in the same supercell, where HSE06 has 0.73.", "On the interstitial and the saddle as r²SCAN had relaxed them, HSE06 found forces of 0.05 and 0.05 eV/Å (rms), so small that the gain from relaxing was only estimated.", "The potential's own barrier has no value, since the interstitial's forms shift against each other by 0.15 eV between supercells of 64 and 320 atoms. Taken as they stand, its energies give 0.76 eV in this supercell.", "The search follows a limited number of forms and hops, and can miss a lower path. Of 40 candidate hops, 31 were followed to a saddle.", "The remaining notes are on the crystal's structure and ground state.", "Another structure of this formula, one from the Materials Project in space group Pm-3m, lies 60 meV per atom below the crystal."]}, "run_times": {"this_property": ["HSE06 single point, 10 runs: from 7 s (8 atoms, 36 k-points) to 38 s (65 atoms, 1 k-point, charged cell) on 16 vCPUs (AMD EPYC), summing to 4.3 min.", "r²SCAN single point, 30 runs: from 6 s (8 atoms, 36 k-points) to 17 s (65 atoms, 1 k-point, charged cell) on 4 vCPUs (AMD EPYC), summing to 7.2 min.", "The learned potential PET-MAD, relaxations and nudged elastic bands for an interstitial's hops (65 atoms, at least 31 paths, minima and saddles relaxed again with 321 atoms): 67 min on 16 vCPUs (AMD EPYC).", "The learned potential PET-MAD, finite-difference Hessian to precondition DFT's steps, 8 runs (65 atoms): 35 to 51 s each on 4 vCPUs, summing to 5.7 min.", "Together these used 20 vCPU-hours."]}}